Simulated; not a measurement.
{"formula": "Cs2GaTiS4", "space_group": "Fddd", "property": "effective masses", "method": {"name": "r²SCAN+rVV10 without spin–orbit coupling or phonons, as the bare bands' conductivity masses, averaged over each edge's carriers at 300 K", "program": "The DFT code and BoltzTraP2 26.3.1"}, "notes": ["A carrier's mass is the harmonic mean over directions.", "The distance to the next band is the least at one k-point, among the states within 0.1 eV of the edge.", "The masses are averaged over magnetic domains.", "The moments are held in their order, which a real crystal may have lost at 300 K. Another order, even of nearly the same energy, can halve or double a heavy mass.", "Values are capped at 50 mₑ. A heavier mass is only rough, and the interpolation's noise can make it far too light.", "The remaining notes are on the crystal's structure and ground state.", "Without a U, the gap in r²SCAN+rVV10 of a compound with moments on an open d shell can be several times too narrow.", "r²SCAN+rVV10 can choose the wrong magnetic order, or give one to a crystal that really has none."], "caution": "Some of these results are doubtful; see the notes after them.", "values": {"electron_mass_mₑ": 9.9, "electron_masses_by_direction_mₑ": {"along a": 6.8, "along b": 9.5, "along c": 20}, "electron_density_of_states_mass_mₑ": 7.9, "effective_density_of_conduction_states_at_300_K_per_cm3": 5.6e+20, "distance_to_the_next_conduction_band_of_its_spin_eV": 0.0, "hole_mass_mₑ": 26, "hole_masses_by_direction_mₑ": {"along a": 9.6, "along b": "over 50", "along c": "over 50"}, "hole_density_of_states_mass_mₑ": 17, "effective_density_of_valence_states_at_300_K_per_cm3": 1.8e+21, "distance_to_the_next_valence_band_of_its_spin_eV": 0.0}, "structure": {"origin_choice": 2, "cell": {"a": 5.922, "b": 13.593, "c": 24.666}, "sites": [["Cs", "16g", 0.125, 0.125, 0.4489], ["Ga", "8a", 0.125, 0.125, 0.125], ["Ti", "8b", 0.125, 0.125, 0.625], ["S", "32h", 0.13, 0.2816, 0.9254]], "relaxed_in": "r²SCAN+rVV10", "starting_structure": "a calculated one from the Alexandria database"}, "ground_state": {"method": "r²SCAN+rVV10", "program": "dft", "energy_above_hull_meV_per_atom": 100, "magnetic_order": "antiferromagnetic"}, "notes_on_the_results": {"notes": ["Holes: 9.55 mₑ along a, 93 along b and 570 along c, with a harmonic mean of 25.6. Their density-of-states mass, with all bands and valleys, is 17.1 mₑ. At the edge's own wavevector, the next band of its spin lies 0.01 eV lower. Among the states within 0.1 eV of the edge, that vertical distance falls to zero.", "The gap of these bands, 0.69 eV, is well under HSE06's, 2.18, but HSE06 can overstate the gaps of such compounds, so either may be the nearer.", "The magnetic cell is twice as large as the crystal's primitive cell. That folds the bands, so the next band can be the same one, brought from another wavevector."], "on_the_method": {"known_error": "We have no test on magnets or on bands as narrow as its electrons' and holes', whose masses depend strongly on the functional, and whose real carriers often hop as small polarons."}}, "run_times": {"this_property": ["r²SCAN+rVV10 single point with band energies, 6 runs (32 atoms, 60 k-points, spin-polarised): from 80 s (bands at 2 k-points) to 7.6 min (bands at 320 k-points) on 16 vCPUs (Intel Xeon), summing to 25 min.", "BoltzTraP2, band interpolation and Boltzmann transport (32 atoms, 14 bands, 284 irreducible k-points): 6 s on 4 vCPUs (AMD EPYC).", "Together these used 6.8 vCPU-hours."]}}